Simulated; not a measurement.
{"material": "amorphous SiO₂/largely crystalline HfO₂ with an oxide layer of 50% Sr and 50% Y", "family": "dipole layers between amorphous silica and largely crystalline hafnia", "design": {"dopant": "Sr", "codopant": "Y", "share": 50}, "added_cations_1e14_per_cm2": {"Sr": 3.63, "Y": 3.63}, "method": "Learned potentials made this structure. NEP89 quenched the two films, and PET-MAD relaxed them, and then, with every mass set to 25 u, melted the middle of the stack at 5000 K, held it at 3200 K for 4.5 ps, cooled it to 1400 K in 9 ps and then to 100 K, and relaxed it. r²SCAN at 500 eV (PAW, Γ point, dipole correction) then relaxed it for up to 12 steps, towards 0.12 eV/Å. Atoms tagged 0 stayed where the potentials put them, and those tagged 2 moved as one body. The undoped stacks' and crystalline oxides' values were calculated beforehand in the DFT code, with the same PAW files. A threshold shift is the vacuum step of a blank, which is the same stack with a layer of HfO₂, less this stack's.", "check_against_measurements": "This method missed its check: for six elements, differences between mean shifts were 0.32 V off, where 0.25 was allowed and predicting no change gives 0.44. That supports a large change's direction, and not its size. The other quantities are unchecked. Measured with Sr alone, in other stacks: the most negative of five caps of unknown dose (Kirsch et al., Applied Physics Letters, 2008), whose shifts were 0.25 to 0.6 V in size (Sivasubramani et al., VLSI Symposium 2007). Measured with Y alone, in other stacks: −0.14 V for 0.1 nm of its oxide, and −0.22 V for 0.7 nm (Zheng et al., IEEE Transactions on Electron Devices, 2022).", "limits": "There is no silicon channel, gate metal or fixed charge, and the layer was put at the interface by hand. The potentials have no explicit long-range electrostatics. PET-MAD's energies favour large dipoles more than r²SCAN's do, so it probably exaggerates differences between layers. The slab's free faces can set its gap. The melt's height is fixed by an assumed volume for each oxide, which the added thickness mostly repeats.", "note": "This is one small glass. Its step scatters from glass to glass by 0.6 to 1.2 V, depending on the layer, so only the mean of many is a prediction. A state's shares are as the DFT code divides it among the atoms, and another division would give other shares.", "zero_of_the_shifts": "The blank only adds HfO₂ to HfO₂, which should shift nothing, yet its vacuum step lies 0.26 ± 0.05 V from that of the stack with no layer, for an unknown cause. So the zero of these shifts is unsure by about that much, and those from the blank were mostly more negative than the measured ones.", "threshold_shift_of_all_cells_V": {"mean": -0.611, "standard_error": 0.078, "cells": 128, "mean_from_the_stack_with_no_layer": -0.346}, "r2SCAN": {"vacuum_step_hafnia_less_silica_eV": 1.132, "slab_gap_eV": 2.947, "highest_filled_state_shares": {"O": 0.94, "Si": 0.0, "Hf": 0.06, "Y": 0.0, "Sr": 0.0}, "lowest_empty_state_shares": {"O": 0.71, "Si": 0.25, "Hf": 0.0, "Y": 0.0, "Sr": 0.04}, "threshold_shift_V": -2.547, "largest_force_left_eV_per_angstrom": 0.072, "dopants": {"Sr": {"effective_coordination_number": 4.56, "oxygen_bond_angstrom": 2.518, "share_of_its_oxygens_on_Si": 0.53, "share_of_its_oxygens_on_Hf": 0.58}, "Y": {"effective_coordination_number": 5.16, "oxygen_bond_angstrom": 2.257, "share_of_its_oxygens_on_Si": 0.19, "share_of_its_oxygens_on_Hf": 0.75}}, "Si_O_Si_bridges": 44, "oxygens_on_one_Si": 8, "O_O_bonds": 0}, "structure_from_the_learned_potentials": {"cell_angstrom": [10.5, 10.5, 29.0], "elements": "O O O O O Si Si O Si Si Si O Si Si O O O Si O Si Si O O Si Si Si O O O O O Si O O O O O O O O Si O O O Si O O O O O O O O Si O O O Si Si O Si Si Si O Si O Si O O O O O Hf O O O Hf O Hf O O O O O O O Hf O O O Hf Hf O O O O Hf O O O O O O Hf Hf O Hf O Hf O O Hf O O Hf Hf O O Hf O Hf O Hf O Hf O Hf O O Hf O Hf O O Hf O O O O O O O Hf Hf O Y O O O O Sr Sr O O O Y Sr Sr O Y O Y", "tags": "101011000000111100101101001100010011001110100001010111001011010010110110211222221212112212212221212111111112222111222112211211122212121221211211111111111111111111", "positions_angstrom": [[0.142, 7.847, 11.377], [6.463, 9.793, 5.22], [9.412, 5.909, 12.644], [7.145, 3.904, 5.601], [8.142, 8.122, 11.564], [9.321, 0.729, 8.962], [5.062, 9.721, 6.058], [4.737, 3.018, 6.144], [2.286, 0.317, 6.138], [1.471, 7.931, 7.407], [6.609, 5.971, 8.494], [3.157, 4.156, 7.874], [3.636, 5.117, 11.244], [8.219, 5.116, 13.444], [1.319, 8.158, 9.032], [4.584, 4.283, 10.181], [5.326, 6.929, 8.119], [5.747, 4.28, 6.336], [4.277, 6.332, 11.981], [3.699, 2.698, 7.334], [0.521, 8.932, 10.242], [6.713, 2.982, 10.162], [3.79, 0.089, 5.502], [7.491, 4.359, 10.655], [8.681, 3.822, 6.169], [6.807, 9.943, 8.488], [9.813, 9.855, 9.678], [1.012, 10.075, 13.694], [4.597, 8.189, 5.949], [6.177, 4.528, 7.887], [0.676, 4.201, 8.513], [5.12, 2.771, 9.899], [8.748, 3.639, 7.789], [8.982, 10.395, 5.281], [8.45, 3.944, 14.539], [6.843, 5.741, 10.059], [1.889, 9.407, 6.85], [8.011, 6.479, 7.773], [9.867, 2.071, 9.675], [7.691, 0.751, 8.885], [2.143, 4.23, 9.154], [4.516, 2.015, 8.553], [7.361, 4.306, 12.256], [9.978, 0.842, 7.497], [9.97, 1.032, 5.882], [5.452, 10.163, 7.598], [8.366, 7.775, 5.458], [2.226, 2.862, 10.066], [2.732, 6.909, 7.155], [3.441, 9.822, 12.6], [0.962, 0.732, 5.274], [1.612, 9.912, 10.938], [2.058, 1.558, 12.415], [1.965, 10.418, 12.489], [9.45, 2.54, 5.522], [2.49, 1.681, 7.012], [5.783, 8.736, 12.401], [7.912, 9.303, 5.799], [7.042, 9.317, 11.544], [6.411, 9.226, 9.908], [9.066, 6.73, 6.513], [9.392, 7.554, 12.421], [4.341, 6.862, 6.809], [4.889, 5.607, 5.904], [2.907, 2.532, 11.506], [9.337, 5.275, 5.831], [9.763, 3.565, 9.039], [4.443, 1.946, 11.184], [0.046, 7.358, 6.843], [2.428, 5.495, 10.155], [9.044, 4.404, 10.214], [7.828, 9.237, 7.433], [9.566, 9.429, 22.24], [3.98, 6.098, 20.076], [6.262, 7.184, 18.882], [0.179, 0.68, 21.96], [6.897, 7.679, 23.331], [5.746, 2.429, 23.77], [4.307, 2.427, 22.25], [2.938, 9.421, 23.712], [9.384, 9.413, 20.147], [0.494, 5.93, 23.776], [4.261, 3.979, 17.509], [5.747, 5.933, 23.77], [4.164, 2.293, 20.177], [9.547, 2.532, 19.993], [6.898, 4.18, 23.336], [2.937, 5.924, 23.724], [4.12, 9.334, 20.117], [0.179, 4.178, 21.963], [9.563, 2.43, 22.242], [2.852, 7.753, 19.554], [2.901, 0.678, 21.765], [5.426, 4.177, 21.954], [2.938, 2.42, 23.729], [7.426, 0.272, 11.991], [9.565, 5.93, 22.239], [0.911, 4.421, 18.029], [0.494, 2.427, 23.78], [8.733, 4.133, 17.719], [7.111, 9.838, 18.868], [8.939, 7.889, 17.935], [6.232, 4.491, 19.13], [5.317, 2.682, 18.617], [7.106, 3.984, 16.102], [3.616, 7.622, 14.494], [0.1, 9.197, 18.347], [5.428, 7.676, 21.944], [4.309, 5.926, 22.249], [2.904, 7.665, 21.764], [8.185, 2.433, 23.708], [7.806, 7.942, 19.591], [9.543, 8.224, 13.863], [0.928, 7.285, 18.777], [1.646, 7.675, 23.349], [1.644, 4.174, 23.356], [8.154, 4.179, 21.751], [4.881, 0.491, 14.948], [4.898, 5.872, 18.253], [8.154, 0.684, 21.751], [6.895, 0.68, 23.333], [8.974, 5.935, 19.867], [3.173, 0.592, 19.583], [8.185, 9.43, 23.7], [10.143, 5.895, 17.957], [6.265, 5.749, 16.54], [8.355, 0.696, 19.635], [2.902, 4.167, 21.772], [0.495, 9.427, 23.777], [4.311, 9.426, 22.242], [9.681, 0.637, 18.101], [1.646, 0.675, 23.351], [1.735, 9.627, 19.373], [0.182, 7.68, 21.955], [8.062, 4.043, 19.658], [5.746, 9.429, 23.763], [8.186, 5.933, 23.703], [1.924, 1.728, 18.474], [8.156, 7.677, 21.748], [6.588, 2.233, 16.894], [6.04, 8.434, 15.454], [5.424, 0.679, 21.948], [0.245, 2.563, 18.004], [4.754, 9.186, 14.096], [7.025, 2.184, 19.649], [5.217, 6.088, 14.587], [3.094, 3.955, 12.282], [4.464, 0.869, 17.97], [0.561, 2.114, 16.094], [9.968, 6.382, 16.078], [4.032, 8.374, 10.705], [6.303, 1.996, 13.234], [3.59, 7.307, 17.775], [0.588, 9.34, 16.452], [8.161, 10.099, 15.754], [8.216, 7.823, 15.648], [1.261, 7.63, 14.973], [3.119, 2.184, 16.2], [5.646, 3.907, 14.683], [6.247, 10.424, 16.764], [7.326, 6.305, 14.067], [10.12, 0.332, 15.293]]}, "structure_after_r2SCAN": {"cell_angstrom": [10.5, 10.5, 29.0], "elements": "O O O O O Si Si O Si Si Si O Si Si O O O Si O Si Si O O Si Si Si O O O O O Si O O O O O O O O Si O O O Si O O O O O O O O Si O O O Si Si O Si Si Si O Si O Si O O O O O Hf O O O Hf O Hf O O O O O O O Hf O O O Hf Hf O O O O Hf O O O O O O Hf Hf O Hf O Hf O O Hf O O Hf Hf O O Hf O Hf O Hf O Hf O Hf O O Hf O Hf O O Hf O O O O O O O Hf Hf O Y O O O O Sr Sr O O O Y Sr Sr O Y O Y", "tags": "101011000000111100101101001100010011001110100001010111001011010010110110211222221212112212212221212111111112222111222112211211122212121221211211111111111111111111", "positions_angstrom": [[0.116, 7.852, 11.33], [6.463, 9.793, 5.22], [9.385, 5.904, 12.568], [7.145, 3.904, 5.601], [8.11, 8.118, 11.507], [9.304, 0.731, 8.96], [5.062, 9.721, 6.058], [4.737, 3.018, 6.144], [2.286, 0.317, 6.138], [1.471, 7.931, 7.407], [6.609, 5.971, 8.494], [3.157, 4.156, 7.874], [3.66, 5.143, 11.205], [8.191, 5.135, 13.397], [1.317, 8.174, 9.017], [4.598, 4.289, 10.151], [5.326, 6.929, 8.119], [5.747, 4.28, 6.336], [4.309, 6.371, 11.898], [3.699, 2.698, 7.334], [0.495, 8.947, 10.219], [6.729, 2.986, 10.109], [3.79, 0.089, 5.502], [7.493, 4.352, 10.642], [8.681, 3.822, 6.169], [6.807, 9.943, 8.488], [9.769, 9.834, 9.632], [0.929, 10.106, 13.604], [4.597, 8.189, 5.949], [6.177, 4.528, 7.887], [0.676, 4.201, 8.513], [5.134, 2.776, 9.897], [8.748, 3.639, 7.789], [8.982, 10.395, 5.281], [8.455, 3.993, 14.509], [6.856, 5.741, 10.05], [1.889, 9.407, 6.85], [8.011, 6.479, 7.773], [9.868, 2.068, 9.667], [7.678, 0.77, 8.843], [2.142, 4.23, 9.155], [4.516, 2.015, 8.553], [7.353, 4.276, 12.231], [9.978, 0.842, 7.497], [9.97, 1.032, 5.882], [5.452, 10.163, 7.598], [8.366, 7.775, 5.458], [2.229, 2.866, 10.057], [2.732, 6.909, 7.155], [3.378, 9.818, 12.534], [0.962, 0.732, 5.274], [1.554, 9.978, 10.876], [2.068, 1.589, 12.4], [1.917, 10.451, 12.438], [9.45, 2.54, 5.522], [2.49, 1.681, 7.012], [5.757, 8.814, 12.358], [7.912, 9.303, 5.799], [7.043, 9.34, 11.521], [6.407, 9.233, 9.887], [9.066, 6.73, 6.513], [9.358, 7.549, 12.37], [4.341, 6.862, 6.809], [4.889, 5.607, 5.904], [2.925, 2.556, 11.499], [9.337, 5.275, 5.831], [9.765, 3.565, 9.042], [4.454, 1.96, 11.175], [0.046, 7.358, 6.843], [2.437, 5.504, 10.125], [9.047, 4.407, 10.202], [7.828, 9.237, 7.433], [9.541, 9.434, 22.092], [3.949, 6.094, 19.927], [6.247, 7.157, 18.784], [0.154, 0.684, 21.812], [6.872, 7.684, 23.183], [5.721, 2.434, 23.622], [4.281, 2.432, 22.102], [2.913, 9.425, 23.564], [9.363, 9.424, 19.994], [0.469, 5.934, 23.628], [4.263, 3.987, 17.322], [5.721, 5.937, 23.622], [4.134, 2.302, 20.019], [9.518, 2.522, 19.835], [6.873, 4.184, 23.188], [2.912, 5.929, 23.576], [4.099, 9.342, 19.954], [0.154, 4.182, 21.815], [9.538, 2.434, 22.094], [2.833, 7.764, 19.418], [2.876, 0.682, 21.617], [5.401, 4.182, 21.806], [2.912, 2.424, 23.581], [7.474, 0.296, 11.914], [9.54, 5.934, 22.091], [0.886, 4.417, 17.909], [0.469, 2.431, 23.632], [8.721, 4.11, 17.595], [7.087, 9.83, 18.727], [8.916, 7.885, 17.807], [6.224, 4.474, 18.942], [5.284, 2.676, 18.471], [7.106, 4.003, 16.063], [3.556, 7.6, 14.374], [0.081, 9.186, 18.234], [5.402, 7.68, 21.796], [4.284, 5.93, 22.101], [2.879, 7.67, 21.616], [8.16, 2.438, 23.56], [7.784, 7.935, 19.47], [9.507, 8.219, 13.802], [0.915, 7.282, 18.615], [1.621, 7.679, 23.201], [1.619, 4.179, 23.208], [8.129, 4.184, 21.603], [4.811, 0.493, 14.858], [4.866, 5.876, 18.138], [8.129, 0.688, 21.603], [6.87, 0.685, 23.185], [8.954, 5.928, 19.718], [3.135, 0.595, 19.458], [8.16, 9.435, 23.552], [10.12, 5.887, 17.835], [6.313, 5.798, 16.44], [8.327, 0.697, 19.486], [2.876, 4.172, 21.624], [0.47, 9.432, 23.629], [4.286, 9.43, 22.094], [9.64, 0.626, 17.921], [1.621, 0.68, 23.203], [1.703, 9.621, 19.256], [0.157, 7.685, 21.807], [8.03, 4.035, 19.536], [5.721, 9.434, 23.615], [8.161, 5.938, 23.555], [1.866, 1.71, 18.343], [8.131, 7.682, 21.6], [6.576, 2.204, 16.743], [5.962, 8.419, 15.378], [5.399, 0.684, 21.8], [0.2, 2.567, 17.88], [4.685, 9.181, 14.045], [6.994, 2.177, 19.488], [5.197, 6.103, 14.559], [3.113, 3.99, 12.248], [4.411, 0.875, 17.825], [0.516, 2.13, 15.965], [9.902, 6.347, 15.95], [4.015, 8.411, 10.684], [6.317, 1.942, 13.323], [3.581, 7.319, 17.629], [0.574, 9.318, 16.337], [8.083, 10.091, 15.615], [8.159, 7.815, 15.583], [1.217, 7.593, 14.889], [3.05, 2.158, 16.089], [5.672, 3.947, 14.589], [6.193, 10.412, 16.685], [7.286, 6.348, 13.94], [10.064, 0.325, 15.251]]}, "run_times": ["melt and quench of 2 cells with the learned potential PET-MAD, 64 runs (162 atoms): 1,998 to 7,492 s each on 4 vCPUs (AMD EPYC, Intel Xeon).", "r²SCAN relaxation, 128 runs (162 atoms): 122 to 1,138 s each on 16 vCPUs (AMD EPYC, Intel Xeon).", "HSE06 single point, 4 runs (162 atoms): 464 to 1,174 s each on 16 vCPUs (AMD EPYC, Intel Xeon)."]}